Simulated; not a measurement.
{"formula": "Ra2MgF6", "space_group": "I4/mmm", "property": "refractive index and optical absorption", "method": {"name": "r²SCAN by independent particles, moved to HSE06's gap, without excitons, local fields, phonons or spin–orbit coupling", "program": "dft", "known_error": "In our tests on 54 crystals with direct gaps over 1.2 eV, it missed the refractive index measured below the gap by 3% on average, while Abbe numbers were about a quarter too high, and absorption near the edge was often only half the measured."}, "notes": ["The onsets rest on HSE06's gap, which is too narrow in such halides, and leave out excitons, which lower a real edge and so take back part of that error. In our tests on five, that gap lay from 1.5 eV under the measured edge of absorption to 0.3 above it.", "The remaining notes are on the crystal's structure and ground state.", "Nearly all the compounds of Ra from which the hull is built are copies of like elements' compounds, so a missing competing phase is likelier than usual.", "The gap of a halide in r²SCAN is typically 25 to 35% too narrow, by our tests."], "caution": "Some of these results are doubtful; see the notes after them.", "structure": {"cell": {"a": 4.111, "c": 16.788}, "sites": [["Ra", "4e", 0, 0, 0.3517], ["Mg", "2a", 0, 0, 0], ["F", "4c", 0, 0.5, 0], ["F", "4d", 0, 0.5, 0.25], ["F", "4e", 0, 0, 0.1145]], "relaxed_in": "r²SCAN", "starting_structure": "a guess, made by putting other elements into another crystal's structure, with its cell estimated from like compounds, by learned potentials and a fit to DFT's volumes"}, "values": {"refractive_index_at_long_wavelengths": 1.56, "electronic_permittivity": 2.44, "refractive_index_at_589_nm": 1.57, "birefringence_at_long_wavelengths": 0.002, "birefringence_at_589_nm": 0.001, "abbe_number": 97, "onset_of_direct_absorption_at_1_per_μm_eV": 8.58, "onset_above_band_gap_eV": 0.06, "onset_of_direct_absorption_at_10_per_μm_eV": 9.74, "direct_absorption_at_589_nm_per_μm": 0, "efficiency_of_an_ideal_solar_cell_0.5_μm_thick_by_direct_absorption_percent": 0.0}, "ground_state": {"method": "r²SCAN", "program": "dft", "energy_above_hull_meV_per_atom": 0, "magnetic_order": "none"}, "notes_on_the_results": {"notes": ["Every transition is moved up by 1.15 eV, which makes the least direct gap 8.54 eV, as in HSE06. That is also its band gap, to within 0.02 eV.", "The transition across r²SCAN's least direct gap, at Γ, is allowed: its Kane energy 2|p|²/m is 4.02 eV, as a mean over polarisations (6.0 across c and 0.00 along c). That is summed over the 2 transitions within about 0.03 eV of the lowest.", "Some polarisation reaches 1 per μm at 8.56 eV, and at 8.89 eV all of them do, a spread of 0.33 eV. By axis, it is first reached at 8.56 eV across c and 8.89 eV along c.", "Up to 16 eV, the mean ε₂, smoothed by 0.1 eV, has peaks of 3.8 at 11.7 eV and 2.3 at 14.1 eV.", "Spin–orbit coupling, which is left out, narrows the least direct gap by 0.14 eV, and may move the onsets by as much."]}, "run_times": {"this_property": ["HSE06 single point with band energies (9 atoms, 75 k-points, bands at 5 k-points): 27 s on 16 vCPUs (Intel Xeon).", "r²SCAN single point with independent-particle optics, 2 runs (9 atoms, 147 k-points): 11 s (1 k-point for the optics, 33 empty bands) and 77 s (45 empty bands, k·p interpolation between the k-points) on 4 vCPUs (Intel Xeon).", "Together these used 13 vCPU-minutes."]}}